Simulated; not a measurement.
{"formula": "KTbS2", "space_group": "R-3m", "property": "point defect", "of": {"defect": "interstitial S"}, "method": {"name": "r²SCAN+rVV10 supercell at one k-point, searched from several starting structures in PBEsol, corrected for its size, and set against HSE06's band edges", "program": "VASP 6.6.1, with our DFT code for the band edges and the permittivity, and pydefect 0.10.1 for the correction"}, "notes": ["Charges from +4 to −2 were calculated, in a supercell of 48 atoms whose images lie 11.1 Å apart. There, at one mean-value k-point, away from Γ, VASP relaxed 23 defect structures with PBEsol, and then, with r²SCAN+rVV10, the best at each charge that the defect held. A relaxation stops, often at its first step in the second functional, once it is predicted to gain under 4 meV more in the first or 8 meV in the second, and that gain is counted. One that runs out of steps may have up to 50 meV left. The size correction (after Kumagai and Oba) uses a static permittivity of 7.0 to 13.4 by axis.", "The remaining notes are on the crystal's structure and ground state.", "Tb is calculated as trivalent, with its 4f electrons held in the core, so their moment and levels are left out. Its PAW file is pslibrary's, regenerated with an added f projector that was set by agreement with VASP.", "The gap in r²SCAN+rVV10 is usually too narrow, but the 4f levels that are left out, above all Pr's and Tb's, can really lie inside a wide gap, and make the real one narrower still."], "caution": "Some of these results are doubtful; see the notes after them.", "structure": {"cell": {"a": 4.037, "c": 21.801}, "sites": [["K", "3a", 0, 0, 0], ["Tb", "3b", 0, 0, 0.5], ["S", "6c", 0, 0, 0.2351]], "relaxed_in": "r²SCAN+rVV10", "starting_structure": "a measured one from the Crystallography Open Database"}, "values": {"host_band_gap_eV": 3.2, "stable_charges": [2, 1, 0, -2], "further_charges_may_be_stable": true, "transition_levels": [{"charges": "+2/+1", "above_valence_band_eV": 0.41, "below_conduction_band_eV": 2.78}, {"charges": "+1/0", "above_valence_band_eV": 0.47, "below_conduction_band_eV": 2.73}, {"charges": "0/-2", "above_valence_band_eV": 3.0, "below_conduction_band_eV": 0.19}], "formation_energy_with_fermi_level_at_valence_band_top_eV": {"+3": 1.07, "+2": 0.59, "+1": 1.01, "0": 1.48, "-2": 7.48}, "formation_energy_with_fermi_level_in_mid_gap_eV": 1.48, "growth_for_these_energies": {"favours_the_defect": "most", "chemical_potentials_from_elements_at_0_K_eV": {"S": 0.0}, "in_equilibrium_with": ["elemental S"]}, "opposite_growth": {"chemical_potentials_from_elements_at_0_K_eV": {"S": -4.12}, "in_equilibrium_with": ["elemental K", "solid TbS from the Materials Project"], "adds_to_formation_energy_eV": 4.12}, "unpaired_electrons": {"+2": 0, "+1": 1, "0": 0, "-2": 0}, "capture_of_a_carrier": {"charge_before": 1, "captures": "electron", "zero_phonon_line_eV": 2.73, "relaxation_energy_eV": 0.47, "mean_phonon_energy_meV": 29, "huang_rhys_factor": 16.3, "classical_barrier_to_nonradiative_capture_eV": 2.69, "emission_peak_if_radiative_eV": 2.26, "emission_width_at_300_K_eV": 0.39}}, "ground_state": {"method": "r²SCAN+rVV10", "program": "our DFT code", "energy_above_hull_meV_per_atom": 0, "magnetic_order_without_4f_moments": "none"}, "notes_on_the_results": {"notes": ["Aligned by the mean electrostatic potential, HSE06's valence-band top lies 0.36 eV below r²SCAN+rVV10's, and its conduction-band bottom 0.22 eV above r²SCAN+rVV10's, whose gap is 2.62 eV with the supercell's settings. The 4f electrons of Tb are held in the core, so any band edge, level or trapping that they would bring is left out. Unless it is said below, a deep level stays put while those edges move, so its depth changes by that edge's shift.", "The level (0/−2) is where those two charges cross, but the charge −1 may be stable between them, since the search for a trapped hole found only one that has at most a quarter of its orbital on any one atom, and whose depth this method can't give. Such a carrier can still be a small polaron that one atom shares with its neighbours. By r²SCAN or r²SCAN+rVV10, with the self-interaction taken out, most that we examined had over two thirds of their orbital on seven atoms. The charge of 0 may not be stable at all, since the state at a charge of −1 may lie lower.", "At a charge of −2, it has 3 Tb at 2.60 Å, 1 K at 2.69 Å and 3 S at 2.81 Å. At a charge of 0, it has 1 S at 2.08 Å, and one S atom has moved 1.0 Å away from it. At a charge of +1, with one unpaired electron and 57% of the atoms' spin on two S, it has 1 S at 2.03 Å, and one S atom has moved 1.0 Å away from it. At a charge of +2, it has 2 S at 2.09 Å.", "At a charge of +1 the defect can capture an electron from the conduction-band bottom, which frees 2.73 eV. The atoms then move, by 3.0 amu^½ Å in mass-weighted distance, and give 0.47 eV to phonons, so the emission peaks at 2.26 eV. Of that relaxation, 0.22 eV is the correction for the cell's size, mostly for the ions' polarisation beyond it. The motion and its forces are only those within the cell. By the forces that set off that motion, the phonons' mean energy is 29 meV, and so the Huang–Rhys factor is 16. That makes the band 0.28 eV wide at half its height in the cold, and 0.39 eV at 300 K. The two states' parabolas cross 2.7 eV up, which is the classical barrier to capture without light. Any error in HSE06's gap passes into these energies. Stiff modes rule the phonons' mean energy, so the Huang–Rhys factor is a lower bound. In our tests in GaN, this method's emission peaks were 0.15 to 0.9 eV too low.", "These further numbers aren't settled. A state at a charge of −1 isn't counted, since a carrier might trap itself more deeply. If it is counted, then by r²SCAN+rVV10's own states, at +4, +3, +2, +1, 0, −1 and −2, the metastable (−1/−2) lies 0.75 eV below the conduction-band bottom. At a charge of −1 the search for a trapped hole found one that is bound by 2.45 eV, but only 25% of it lies on its leading atom. The distortion that traps the hole costs 0.72 eV, so that its light would peak at 0.02 eV.", "With the Fermi level at the valence-band top, the formation energy is 1.99 eV at a charge of +4. By these runs that charge is never stable, and in a larger cell the defect may not keep it.", "The size correction reaches 2.0 eV, so the energy at a charge of +3 is less sure. The level (0/−2) lies inside r²SCAN's own conduction band, and would leave the gap if it moved with that edge to HSE06's. The charge +1 is stable by only 0.03 eV, which is within this method's error, so it may not be stable at all. Each charge's spin was chosen at a k-point that splits degenerate levels, and in PBEsol unless another came close there, so a higher one may be the true one. Only its likeliest places were calculated, so a lower one may have been missed. Only the nearest neighbours are listed, so longer bonds may be left out. HSE06 often makes so wide a gap too narrow, by a few tenths of an eV or, in the widest, by over 2 eV, so levels may lie further from one edge or both than is given, and one just inside the true gap may be missed. The edges' error also passes into the formation energies of charged states, and of those with a shallow or localised carrier."], "on_the_method": {"known_error": "This sort of defect wasn't checked systematically, but donors' levels deeper than 0.1 eV were 0.4 eV from measured ones on average, and anion vacancies' 0.6 eV; formation energies were 0.5 eV off for Schottky and Frenkel pairs, nearly all in halides, and a like calculation of neutral oxygen vacancies was 0.8 eV off."}}, "run_times": {"this_property": ["Our DFT code, r²SCAN single point, 2 runs (4 atoms): 6 s (108 k-points) and 8 s (400 k-points) on 4 vCPUs (AMD EPYC).", "Our DFT code, r²SCAN single point with band energies, 3 runs (4 atoms): from 5 s (108 k-points, bands at 8 k-points) to 7 s (196 k-points, bands at 4 k-points) on 4 vCPUs (AMD EPYC), summing to 19 s.", "Our DFT code, HSE06 single point (4 atoms, 108 k-points): 12 s on 16 vCPUs (AMD EPYC).", "Our DFT code, r²SCAN DFPT Γ-point phonons, permittivity and Born charges with their ground state (4 atoms, 108 k-points, 256-point k-mesh for the field's response in a reduced basis, 400-point k-mesh for the sum of the electric susceptibility): 2.7 min on 4 vCPUs (AMD EPYC).", "pydefect, finite-size charge corrections, 34 runs: 2 to 4 s each on 4 vCPUs (AMD EPYC), summing to 76 s.", "Its runs, timed or not, include those on the perfect crystal, and any on an element, but not those behind its hull of competing phases."]}}